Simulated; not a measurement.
{"formula": "La2Pd3InAl4", "space_group": "P-4m2", "property": "Bader charges", "method": {"name": "r²SCAN, with Bader's analysis of the density", "program": "our DFT code", "known_error": "In our tests on over 100 crystals, our DFT code's and VASP's mean charges of an element differed by 0.01 e in the median, and by about 0.3 e at most, in perchlorates, where our DFT code's match a calculation with all the electrons."}, "notes": ["Sites are numbered by element in the order of the structure's list, and are given only where an element's atoms differ by 0.05 e or more.", "A Bader charge is not an oxidation state: in a salt it's usually smaller, and in an alloy it also counts how the atoms share the space.", "Our own script averages the atoms' charges, and gives any maximum of the density on a bond between two like atoms of a non-metal or metalloid to those atoms.", "Electrons between the atoms, as in an electride, count as an atom's unless the density has a maximum there."], "values": {"mean_charges_e": {"La": 1.52, "Pd": -2.27, "In": -0.86, "Al": 1.16}, "charges_of_unlike_sites_e": {"Pd1": -1.48, "Pd2": -2.67, "Al1": 1.37, "Al2": 1.35, "Al3": 0.95}, "mean_basin_volumes_Å3": {"La": 22.6, "Pd": 29.5, "In": 26.1, "Al": 11.6}}, "structure": {"cell": {"a": 4.386, "c": 10.723}, "sites": [["La", "2g", 0, 0.5, 0.2572], ["Pd", "1a", 0, 0, 0], ["Pd", "2g", 0, 0.5, 0.6215], ["In", "1b", 0.5, 0.5, 0], ["Al", "1c", 0.5, 0.5, 0.5], ["Al", "1d", 0, 0, 0.5], ["Al", "2g", 0, 0.5, 0.8536]], "relaxed_in": "r²SCAN", "starting_structure": "a calculated one from the Alexandria database"}, "ground_state": {"method": "r²SCAN", "program": "our DFT code", "energy_above_hull_meV_per_atom": 63, "magnetic_order": "none"}, "run_times": {"this_property": ["Our DFT code, r²SCAN single point with Bader charges (10 atoms, 432 k-points): 37 s on 4 vCPUs (AMD EPYC)."]}}